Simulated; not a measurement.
{"formula": "C12H15N3O4", "space_group": "P1", "property": "spin–orbit splittings at the band edges", "method": {"name": "r²SCAN with spin–orbit coupling", "program": "dft", "known_error": "In our tests on 11 semiconductors with no atom heavier than tellurium, r²SCAN's split-off energies were typically 5% under the measured ones (in Carrier and Wei, arXiv:cond-mat/0403409), while its gaps are usually too narrow, and its spin splittings have had only one test against measurement (Sakano et al., arXiv:1205.3005)."}, "notes": ["The bands, and so the gap, were made self-consistent with spin–orbit coupling, with no atom moved.", "Coordinates of k are in the reciprocal axes of the conventional cell.", "The remaining notes are on the crystal's structure and ground state.", "In a crystal of molecules, the gap in r²SCAN+rVV10 was typically 35 to 45% narrower than by G₀W₀ in our tests."], "values": {"r²SCAN_gap_without_the_coupling_eV": 3.02, "r²SCAN_gap_with_the_coupling_eV": 3.02, "valence_top_at": "zone-boundary point k = (0, 0.5, 0.5)", "conduction_bottom_at": "near k = (0.33, 0.08, 0.33)", "valence_spin_splitting_meV": 0, "valence_spin_splitting_coefficient_α_eV_Å": "under 0.05", "conduction_spin_splitting_meV": 0}, "structure": {"cell": {"a": 8.209, "b": 8.656, "c": 9.584, "alpha": 65.34, "beta": 72.3, "gamma": 87.58}, "sites": [["C", "1a", 0, 0, 0], ["C", "1a", -0.0007, 0.0641, 0.7125], ["C", "1a", 0.0648, 0.6379, 0.7029], ["C", "1a", 0.0716, 0.9665, 0.8497], ["C", "1a", 0.1425, 0.4062, 0.2255], ["C", "1a", 0.1259, 0.1455, 0.9642], ["C", "1a", 0.183, 0.4899, 0.0514], ["C", "1a", 0.1909, 0.8343, 0.4348], ["C", "1a", 0.2144, 0.5632, 0.9061], ["C", "1a", 0.2172, 0.6503, 0.7436], ["C", "1a", 0.2948, 0.0928, 0.8845], ["C", "1a", 0.3545, 0.7547, 0.619], ["C", "1a", 0.4101, 0.3349, 0.6224], ["C", "1a", 0.4796, 0.1461, 0.3083], ["C", "1a", 0.4883, 0.9597, 0.3322], ["C", "1a", 0.529, 0.5554, 0.3458], ["C", "1a", 0.5368, 0.4577, 0.5038], ["C", "1a", 0.5398, 0.6371, 0.205], ["C", "1a", 0.5536, 0.7332, 0.0363], ["C", "1a", 0.571, 0.2612, 0.809], ["C", "1a", 0.667, 0.2074, 0.2678], ["C", "1a", 0.6867, 0.4767, 0.5459], ["C", "1a", 0.7031, 0.0206, 0.5385], ["C", "1a", 0.7343, 0.0441, 0.3659], ["H", "1a", 0.0214, 0.4443, 0.2836], ["H", "1a", 0.0486, 0.8298, 0.8849], ["H", "1a", 0.0634, 0.0311, 0.6114], ["H", "1a", 0.0636, 0.8787, 0.1994], ["H", "1a", 0.0973, 0.2642, 0.8775], ["H", "1a", 0.1307, 0.2669, 0.2705], ["H", "1a", 0.1268, 0.1613, 0.0707], ["H", "1a", 0.2415, 0.4418, 0.2644], ["H", "1a", 0.2912, 0.3095, 0.605], ["H", "1a", 0.3539, 0.0094, 0.973], ["H", "1a", 0.4, 0.1528, 0.4197], ["H", "1a", 0.4273, 0.2206, 0.2113], ["H", "1a", 0.4775, 0.7691, 0.6347], ["H", "1a", 0.4305, 0.7255, 0.0161], ["H", "1a", 0.482, 0.9442, 0.2268], ["H", "1a", 0.5702, 0.04, 0.5924], ["H", "1a", 0.6475, 0.6848, 0.9597], ["H", "1a", 0.5943, 0.868, 0.9951], ["H", "1a", 0.6789, 0.3081, 0.3054], ["H", "1a", 0.695, 0.2333, 0.0456], ["H", "1a", 0.7872, 0.1198, 0.5339], ["H", "1a", 0.812, 0.6735, 0.3286], ["H", "1a", 0.8399, 0.8245, 0.5898], ["H", "1a", 0.8277, 0.5156, 0.7803], ["H", "1a", 0.8706, 0.0395, 0.3085], ["H", "1a", 0.863, 0.0189, 0.7542], ["H", "1a", 0.8681, 0.0348, 0.0155], ["H", "1a", 0.9135, 0.615, 0.474], ["H", "1a", 0.9221, 0.4652, 0.93], ["H", "1a", 0.9133, 0.2889, 0.6831], ["O", "1a", 0.0241, 0.2445, 0.6546], ["O", "1a", 0.1849, 0.9283, 0.2973], ["O", "1a", 0.2557, 0.0088, 0.7973], ["O", "1a", 0.579, 0.1717, 0.9467], ["O", "1a", 0.6433, 0.9083, 0.3617], ["O", "1a", 0.7289, 0.8548, 0.6413], ["O", "1a", 0.7569, 0.2718, 0.1002], ["O", "1a", 1.005, 0.8495, 0.1371], ["N", "1a", 0.0566, 0.7261, 0.5528], ["N", "1a", 0.3427, 0.8436, 0.4691], ["N", "1a", 0.4266, 0.236, 0.7692], ["N", "1a", 0.698, 0.3819, 0.6941], ["N", "1a", 0.8197, 0.5864, 0.4367], ["N", "1a", 0.9247, 0.5411, 0.8152]], "relaxed_in": "r²SCAN+rVV10", "starting_structure": "a measured one from the Crystallography Open Database"}, "ground_state": {"method": "r²SCAN+rVV10", "program": "dft", "energy_above_hull_meV_per_atom": 240, "magnetic_order": "none"}, "notes_on_the_results": {"notes": ["Without the coupling, neither edge is a threefold level that lies clear of the other bands, so no split-off energy is given.", "Spins at the valence edge: the band's two branches lie within 1 meV of each other. Near the zone-boundary point k = (0, 0.5, 0.5) they have no splitting that is linear in k, or one with a coefficient under 0.05 eV Å.", "Spins at the conduction edge: the band's two branches lie within 1 meV of each other. The edge lies 0.183 Å⁻¹ from the zone-boundary point k = (0.5, 0, 0.5), where time reversal makes them meet, and 1.7 meV lower than the band there. That is more than the splitting, so the edge has been moved by something else, and no linear coefficient describes it.", "The remaining notes are on the crystal's structure and ground state.", "Its volume ends 7% smaller than in the measured structure from which it began. The calculation leaves out thermal and zero-point expansion."]}, "run_times": {"this_property": ["r²SCAN single point, 2 runs (68 atoms): 9 s (18 k-points) and 40 s (80 k-points) on 16 vCPUs (AMD EPYC).", "r²SCAN single point with band energies, 3 runs (68 atoms, 18 k-points): from 21 s (bands at 15 k-points) to 47 s (bands at 97 k-points) on 16 vCPUs, summing to 99 s.", "r²SCAN+SOC single point with band energies (68 atoms, 18 k-points, with a search for the band edges over many further k-points): 2.8 min on 16 vCPUs (AMD EPYC).", "Together these used 84 vCPU-minutes."]}}